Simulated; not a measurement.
{"film": "amorphous In–Ga–Zn oxide (In:Ga:Zn = 2:1:3)", "defect": "an oxygen vacancy", "series": "Oxygen vacancies in amorphous In–Ga–Zn oxide (In:Ga:Zn = 2:1:3), from site to site", "method": "Plane-wave PAW DFT in our DFT code, at the one k-point (¼, ¼, ¼) and at the film's own fixed lattice. r²SCAN found the structures, with the middle of a smooth cutoff at 330 eV in the searches and then at 540 eV. HSE06, DD-PBE0 and HISS are single points at those structures, at 510 eV. DD-PBE0 has 1/ε∞ = 0.26 of exact exchange, by the film's calculated ε∞, and HISS is a double range-separated hybrid. An even number of electrons was relaxed without spin, and then tested for a lower magnetic state in r²SCAN, but in the hybrids only at saddles with a narrow gap. \"HSE06, relaxed\" is no single point, but has each structure converged again in HSE06. At each charge DFT relaxed starting structures about the site, and for a full shell that stayed there a learned potential proposed more. The lowest form at the site was taken, which needn't be the lowest in the cell. Where hops were searched, it then settled, step by step, into any lower minimum that it reaches with its electrons kept, either over less than 0.2 eV or, if that minimum is no hop away, by a way no higher than its lowest hop. Values are for the settled form unless they say otherwise. A vacancy lies at that O site of the perfect film which is left over when all O are matched to those by the least movement, so it can move while trapped electrons stay on some of the same metals. An ionised one often settles at another site, and its main level then includes that move. Annealing, which wasn't done, would let an ionised one find lower sites and the glass close up further about it, and so raise its levels. A formation energy has the Fermi level at the conduction edge, counts O from ½O₂ and H from ½H₂ at rest, and has Kumagai and Oba's correction for a charge's images. A level (q/q′) is the Fermi level at which those charges tie. Levels are counted from the same method's conduction edge in the perfect cell, with its atoms at rest, so a negative one is in the gap and a positive one in the band. That edge is at Γ, from a 2×2×2 mesh. Electrons that spread over more than a quarter of the atoms are the band's, and give no value. Atoms' shares and charges, lengths and harmonic wavenumbers are r²SCAN's. A free energy adds the ideal gas and three modes for each atom that comes or goes, and no other change in the film's vibrations or edges. To see whether the glass itself had relaxed, each full shell's form was undone, with any missing O put back in the best of up to 25 holes. A form one hop away wasn't, and may include such a gain. It's the end of one of the lowest few hops, and others may end lower. In, Ga and Zn count as bonded to O within 2.65, 2.35 and 2.5 Å, and to H within 2.45, 2.2 and 2.25. A bond to O is broken or made if it passes that by 0.15 Å on both sides. Coordinates are in Å from the O, the vacant site, the H or the middle of two H.", "film's_making": "The film is modelled by 7 cubic, periodic and stoichiometric cells of 162 atoms, with no surface and no hydrogen of their own. A learned potential cooled each from a melt, at 10 K/ps from 1,900 to 700 K, at no pressure. 3 more of this film's cells were dropped for beginning to crystallise. r²SCAN relaxed the cells to zero pressure, though a cube keeps a shear stress of about 1 GPa, and aged them: it put a vacancy (neutral, and +2) or a proton at each O, or a hydride beside each metal atom, relaxed, undid that and relaxed again, and kept any form that was over 0.04 eV lower with no O–O or metal–metal bond. A wider search can still find lower ones. A sputtered or ALD film isn't made so, and its structure may differ.", "known_errors": "At 34 sites r²SCAN's search was repeated with twice the effort and another seed. Of their 60 forms, 49 kept their energy within 0.05 eV. Seven came out lower, by up to 0.4 eV (about 30% of r²SCAN's gap), and four higher, by up to 0.75. Forms in five compositions were relaxed again in cells eight times as large, in r²SCAN at the lower cutoff and with no new search. Some bare vacancies then gave their electrons to the band, and fell by 0.4 to 1.5 eV (30% of r²SCAN's gap or more), so the small cell can hold forms that a film wouldn't. They were all three neutral ones whose filled level lay within 0.3 eV of the conduction edge, three of 13 from there to 0.7, and seven of nine at +1 within 0.6, but none of 13 deeper forms. With electrons kept at the defect, 39 levels moved by 0.05 eV (root mean square; 4% of that gap), and 81 formation energies by 0.06, but 20 others, in which more than five atoms move over 0.5 Å, by 0.18 (15%). At the same structures, 16 r²SCAN levels differed in VASP by 0.04 eV, and 40 formation energies by 0.07 (root mean squares; 3 and 5% of the gap). From each method's conduction edge, 29 levels lay on average 0.57 eV higher in r²SCAN than in the RPA with G₀W₀'s edge, and 0.40 higher in HSE06 (19 and 14% of G₀W₀'s gap). DD-PBE0's and HISS's differed from the RPA's by 2 and 5% of it (root mean squares), though their gaps are 17% wider. Where the ionised vacancy barely stays at its site, how far it settles depends on the search. ", "lab_check": "We found no measured thermodynamic level or formation energy of this defect in an amorphous film, so those and their trends with composition are unchecked. In crystalline ZnO, each method makes the vacancy deep, with no stable +1 charge, as is observed. Its filled level's depth there was 32% (1.0 eV) less than its absorption peak's energy in HSE06, which misses our bar of 0.8 eV, and 9 to 11% less in DD-PBE0 and HISS. With no bar set, 53 neutral vacancies' filled levels in amorphous InGaZnO₄ were compared with the mean optical depths of states in two sorts of transistor, which were put down to vacancies only by comparison with DFT. On average HSE06's were 17 and 31% too shallow, DD-PBE0's 36 and 13% too deep, and HISS's within 15%. HSE06's gap of amorphous InGaZnO₄ is 21% under measured ones, and DD-PBE0's and HISS's are 8 to 9% over.", "cell": {"atoms": "In24 Ga12 Zn36 O90", "side_Å": 12.69, "film's_density_g/cm³": 6.06}, "site": "cell 3, site 151 (In3), an O that was chosen at random, apart from its cell's others", "that_O_in_the_perfect_film": {"its_metals_(and_how_many_O_each_has)": "In at 2.10 Å (6 O), In at 2.16 Å (5 O), In at 2.23 Å (6 O)", "Bader_charge_e": -1.28, "electron's_potential_energy_over_the_mean_at_O_eV": 0.11, "atoms_within_3.5_Å_xyz": "O 0.00 0.00 0.00; In 0.03 2.10 0.01; In 1.69 -1.01 0.88; In -0.21 -1.32 -1.78; Ga -2.13 0.06 1.27; O 0.66 -2.65 -0.21; O -2.02 1.91 0.78; O 2.17 0.77 1.94; O -3.08 -0.17 -0.37; O -1.80 -1.84 1.73; O 0.48 2.07 -2.31; O 1.77 -0.86 -2.48; O -1.12 0.43 2.96; Ga -0.97 -3.11 0.60; O -1.78 -2.68 -1.04; Zn 0.71 1.27 3.18"}, "cell's_gap_eV": {"r²SCAN": 1.1, "HSE06": 2.27, "DD-PBE0": 3.06, "HISS": 3.16, "HSE06, relaxed": 2.33}, "calculated_static_permittivity_in_the_correction": 14.4, "charges": [{"charge": "+2", "starting_structures": "30, of which 4 went to another place or bonding", "has_settled_at_another_O_site": {"its_metals_(and_how_many_O_each_has)": "Zn at 1.98 Å (4 O), In at 2.10 Å (6 O), In at 2.12 Å (5 O)", "Bader_charge_e": -1.27, "electron's_potential_energy_over_the_mean_at_O_eV": 0.59}, "from_the_chosen_site_Å": 3.01, "film's_change": {"furthest_move": "O by 3.01 Å", "move_over_0.5_Å": "6 O, 4 Zn and 1 In", "bonds_broken": "1 In–O and 6 Zn–O", "bonds_made": "3 In–O, 1 Ga–O and 5 Zn–O"}, "atoms_within_3.5_Å_xyz": "Zn -1.64 -0.10 1.30; O -1.01 -1.98 0.68; O -1.78 1.62 0.20; In -0.51 -1.95 -1.37; In 2.25 1.01 1.25; O 1.61 -0.99 2.03; O -2.03 -0.77 -2.06; O 0.90 2.78 1.06; O 1.49 -2.30 -1.49; Zn 0.65 -2.61 1.58; Zn -0.56 3.08 -0.14; In -2.13 1.32 -2.00; O -0.28 2.59 -2.06; O 2.68 1.91 -0.71; O -1.24 0.21 3.17; Zn 1.57 2.08 -2.32", "formation_energy_eV": {"r²SCAN": 2.57, "HSE06": 2.67, "DD-PBE0": 3.38, "HISS": 3.7, "HSE06, relaxed": 2.75}, "of_which_the_images'_correction_in_r²SCAN_eV": 0.37, "formation_energy_at_the_chosen_site,_before_it_settles_eV": {"r²SCAN": 3.31, "HSE06": 3.43, "DD-PBE0": 4.14, "HISS": 4.42, "HSE06, relaxed": 3.47}}, {"charge": "+1", "starting_structures": "3, of which 2 gave electrons to the conduction band", "trapped_electrons": {"of_the_highest_filled_level": "In with 5 O has 8% (and gains 0.16 e), In with 4 O has 4% (and gains 0.13 e)", "closest_of_those_metals": "In–In at 3.98 Å, against 3.63 in the perfect film"}, "film's_change": {"furthest_move": "O by 0.54 Å", "move_over_0.5_Å": "1 O and 1 Zn", "bonds_broken": "1 In–O", "bonds_made": "2 Zn–O"}, "trapped_electrons'_Kohn–Sham_level_eV": {"DD-PBE0": -0.72, "HISS": -0.27, "HSE06, relaxed": -0.69}, "formation_energy_eV": {"DD-PBE0": 4.27, "HISS": 4.78, "HSE06, relaxed": 3.81}, "of_which_the_images'_correction_in_r²SCAN_eV": 0.13}, {"charge": "0", "starting_structures": "34, of which 9 gave electrons to the conduction band", "trapped_electrons": {"of_the_highest_filled_level": "In with 5 O has 20% (and gains 0.62 e), In with 4 O has 15% (and gains 0.44 e)", "closest_of_those_metals": "In–In at 3.18 Å, against 3.63 in the perfect film"}, "film's_change": {"furthest_move": "Zn by 0.43 Å", "bonds_made": "1 Zn–O"}, "atoms_within_3.5_Å_xyz": "In 0.16 1.90 0.05; In 1.68 -0.81 0.77; O 0.64 -2.50 -0.29; In -0.17 -1.57 -2.09; Ga -2.33 0.11 1.35; O -1.97 1.86 0.76; O -1.82 -1.76 1.70; O 2.19 0.84 2.04; O 0.48 2.05 -2.33; O -3.12 -0.16 -0.35; Ga -0.94 -3.02 0.59; O 1.78 -0.86 -2.60; O -1.22 0.49 3.00; O 1.15 -1.93 2.49; O -1.79 -2.69 -1.06", "trapped_electrons'_Kohn–Sham_level_eV": {"r²SCAN": -0.38, "HSE06": -0.89, "DD-PBE0": -1.6, "HISS": -1.33, "HSE06, relaxed": -1.05}, "formation_energy_eV": {"r²SCAN": 3.76, "HSE06": 3.51, "DD-PBE0": 3.55, "HISS": 3.94, "HSE06, relaxed": 3.51}, "a_lower_form_one_hop_away": {"hop": "the vacancy moves", "barrier_in_r²SCAN_eV": 2.22, "formation_energy_eV": {"r²SCAN": 3.33, "HSE06": 3.16, "DD-PBE0": 3.19, "HISS": 3.61, "HSE06, relaxed": 3.15}}}], "level_(+2/0)_from_the_conduction_edge_eV": {"r²SCAN": 0.6, "HSE06": 0.42, "DD-PBE0": 0.08, "HISS": 0.12, "HSE06, relaxed": 0.38}, "that_level_with_the_lower_forms_one_hop_away_eV": {"r²SCAN": 0.38, "HSE06": 0.24, "DD-PBE0": -0.1, "HISS": -0.05, "HSE06, relaxed": 0.2}, "stable_charge_at_the_conduction_edge,_before_any_hop": {"r²SCAN": "+2", "HSE06": "+2", "DD-PBE0": "+2", "HISS": "+2", "HSE06, relaxed": "+2"}, "those_methods_agree_on_it": true, "levels_with_every_charge_at_the_chosen_site_eV": {"(+2/0)": {"r²SCAN": 0.23, "HSE06": 0.04, "DD-PBE0": -0.29, "HISS": -0.24, "HSE06, relaxed": 0.02}, "(+2/+1)": {"DD-PBE0": 0.13, "HISS": 0.36, "HSE06, relaxed": 0.35}, "(+1/0)": {"DD-PBE0": -0.72, "HISS": -0.85, "HSE06, relaxed": -0.3}}, "correlation_energy_U_there,_the_second_electron's_level_less_the_first's_eV": {"DD-PBE0": -0.85, "HISS": -1.21, "HSE06, relaxed": -0.65}, "notes": ["At charge +2, the film doesn't go back once the defect is undone, but in r²SCAN stays 0.20 eV over where it began.", "At charge +1, in r²SCAN and HSE06, the electrons lie in the conduction band, so there is no value.", "At charge +1, in HISS, the highest filled level lies over the conduction edge or within 0.6 eV of it, so in a larger cell the band may take its electrons.", "At charge +1, the program warns of gap_may_close in HSE06 and DD-PBE0.", "In DD-PBE0 and HISS, the other charge is the stable one after that hop."], "note_on_the_runs": "A run of rough relaxations has up to four, with the time of all and the steps of the longest.", "run_times": ["rough r²SCAN relaxations of a search, in our DFT code, 30 runs (161 to 162 atoms): 70 to 3,651 s each on 4 vCPUs (AMD EPYC, Intel Xeon).", "relaxations with a learned potential, and not DFT, 2 runs (161 atoms): 6 s each on one shared H100.", "r²SCAN relaxation and single point, in our DFT code, 6 runs (161 to 162 atoms): 146 to 741 s each on 8 vCPUs (AMD EPYC, Intel Xeon).", "single points in HSE06, DD-PBE0, HISS, with the search for lower states, in our DFT code, 5 runs (161 to 162 atoms): 39 to 103 s each on one H100.", "HSE06 relaxation and single point, in our DFT code, 5 runs (161 to 162 atoms): 24 to 51 s each on one H100.", "the molecule O₂ in each method, in our DFT code (2 atoms): 46 s on one H200.", "r²SCAN force constants by finite differences, in our DFT code (162 atoms): 243 s on 8 vCPUs (Intel Xeon).", "single points in r²SCAN, HSE06, DD-PBE0, HISS, with the search for lower states, in our DFT code (162 atoms): 111 s on one H100.", "single points in HSE06, with the search for lower states, in our DFT code (162 atoms): 37 s on one H100."]}